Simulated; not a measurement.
{"step": "PH2* → PH* + H*", "face": "tetragonal MoSi₂(112)", "about": "Part of a network of reactions for the thermal atomic layer deposition of MoSi2 on itself. The slab was cut from the crystal at rev-vdW-DF2's lattice (a = 3.215, c = 7.867 Å), and is 8.3 Å thick, with its lowest 57% of atoms held and Si outermost. In rev-vdW-DF2 it had the lowest surface energy of 19 endings of 9 low-index faces that aren't polar, each in its smallest cell, at chemical potentials midway between those of the film's equilibria with its two neighbouring solids. In rev-vdW-DF2's tests of this slab with Cl, CO and an adatom, a finer k-mesh than the energies' moved an energy of adsorption by up to 0.02 eV (1.8%), a wider cell (where the site was the same) by 0.03 eV (2.3%), and more held layers by 0.09 eV (7.4%), where the percentages are of those energies' mean size. Its outer atoms shift off their symmetric places, in patterns that lie within 0.02 eV a cell of one another. The film is taken to be this form of the crystal, though it may grow in another, or be amorphous.", "method": "Plane-wave PAW DFT in our DFT code. rev-vdW-DF2 made the structures and vibrations, from starts that learned potentials proposed, and r²SCAN+rVV10, optB88-vdW and RPBE are single points on those structures. optB88-vdW is close kin to rev-vdW-DF2, so their agreement shows little, and RPBE has no dispersion, so it binds large fragments too weakly. A star marks what is adsorbed. Each fragment is alone in its cell on a clean face, where a film that grows is crowded and rough. Energies are electronic, with no zero-point energy unless they say so. The slab is Mo24Si60, with its lowest 48 atoms held, in a cell of 1.24 nm² by 25 Å, with a dipole correction. Its k-mesh is 2×2 shifted for structures and 3×3 for energies, which are extrapolated from a Gaussian smearing of 0.2 eV. Each energy had a search for lower electronic states. rev-vdW-DF2's also tested for a magnet, and the other methods have spin only where it found one. Wavenumbers are with the slab held still, so by the reduced mass the stretch of a bond to one of its atoms is too low, by up to about half where that atom is much the lighter. Reactants and products are each at their lowest found, and apart, from runs that aren't among those timed here. Atoms count as bonded within 1.22 times the sum of their covalent radii plus 0.1 Å, and hollows of different stacking aren't told apart.", "search": "The learned potential PET-MAD began 18 scans and 40 guesses with the bonds half made, and refined the lowest, which it also tried at 24 other places. Another learned potential climbed from 32 copies of the lowest tops. DFT tried 2 of the lowest paths, and a lower one may exist. Moves between sites and conformers are taken to be faster than the step. One calculator jumped between all these structures, which is the likely cause of any warning on its trajectory's energy.", "known_errors": ["Against 15 barriers of small molecules on Ru, Rh, Ir and NiAl, derived from measurements (three are those of functionals that match molecular beams, one of them RPBE), the mean absolute error was 0.41 eV (46% of the mean size) in rev-vdW-DF2, 0.50 (55%) in r²SCAN+rVV10, 0.35 (39%) in optB88-vdW and 0.16 (18%) in RPBE. On average rev-vdW-DF2 put the 7 from the gas 0.56 eV (77%) too low, the 5 splittings on the surface 0.29 eV (31%) too low and the 3 recombinations 0.28 eV (22%) too high. In rev-vdW-DF2, 29 differences between them of over 0.2 eV (0.87 on average) were 58% off, and 86% had the right sign. So rev-vdW-DF2 missed our pass mark (0.2 eV and 25%, with differences under 50% off and 85% right in sign). RPBE met it. Trends between faces are barely tested. No measured case had a halogen, a precursor or a large ligand, or was on Mo or a silicide.", "A random 162 steps were searched again on PET-MAD alone, about three times as hard and from another seed. In rev-vdW-DF2 its top was over 0.1 eV lower (about 14% of a typical barrier) in 24, and that much higher in 11. Only 10 of the lower ones were converged saddles that lead to the products, and those were at most 0.5 eV lower.", "As a test of the program alone, VASP made r²SCAN+rVV10 single points on the same structures for 1099 steps of smaller fragments without spin. Its barriers differed from our DFT code's by a mean 0.004 eV (0.6% of their mean size), and by at most 0.03."], "outcome": "The top is a saddle that was converged on DFT's forces, with a negative curvature along its mode. DFT relaxations from its two sides gave the structures before and after it. Those could stop at 0.05 eV/Å, so either may be a shelf and no true minimum.", "top_above_the_reactants_eV": {"rev-vdW-DF2": 0.56, "r²SCAN+rVV10": 0.57, "optB88-vdW": 0.66, "RPBE": 0.78, "range": "0.22 eV, 34% of their mean size (0.10 eV without RPBE)"}, "reaction_energy_eV": {"rev-vdW-DF2": -0.47, "r²SCAN+rVV10": -0.56, "optB88-vdW": -0.43, "RPBE": -0.3, "range": "0.26 eV, 59% of their mean size (0.13 eV without RPBE)", "signs": "agree"}, "rates": {"about": "By transition-state theory, at kT/h over the highest in free energy of the top and the two sides, with no tunnelling, diffusion or count of equivalent paths. Where two fragments meet, a constant is per site, and is to be multiplied by both coverages. The adsorbate's atoms vibrate harmonically on a rigid slab, with imaginary modes and those under 50 cm⁻¹ raised to that, which understates the entropy of what is loosely bound.", "°C": [200, 300, 400], "forward": {"rev-vdW-DF2_zero_point_change_to_the_top_eV": -0.08, "rev-vdW-DF2_prefactor_over_the_top_at_300_°C_per_s": "1.0e+12", "log10_rate_constant_per_s": {"rev-vdW-DF2": [6.8, 7.8, 8.4], "r²SCAN+rVV10": [6.8, 7.7, 8.4], "optB88-vdW": [5.9, 7.0, 7.7], "RPBE": [4.5, 5.8, 6.8], "range": [2.3, 2.0, 1.6], "range_without_RPBE": [0.9, 0.8, 0.7]}}, "backward": {"rev-vdW-DF2_zero_point_change_to_the_top_eV": -0.06, "rev-vdW-DF2_prefactor_over_the_top_at_300_°C_per_s": "7.3e+12", "log10_rate_constant_per_s": {"rev-vdW-DF2": [2.5, 4.4, 5.7], "r²SCAN+rVV10": [1.4, 3.5, 4.9], "optB88-vdW": [1.9, 3.9, 5.2], "RPBE": [2.0, 3.9, 5.3], "range": [1.1, 0.9, 0.8], "range_without_RPBE": [1.1, 0.9, 0.8]}}}, "in_rev-vdW-DF2": {"apart": {"PH2*": "P to 1 Si", "H*": "H to 1 Si", "PH*": "P to 1 Mo and 1 Si"}, "along_the_path": {"before": {"eV_against_the_top_on_the_structures_mesh": -0.55, "parting_P1–H2_Å": 1.44, "bonded": "P to 1 Si"}, "top": {"eV_against_the_top_on_the_structures_mesh": 0.0, "parting_P1–H2_Å": 1.8, "bonded": "P to 1 Mo and 1 Si; H to 1 Mo"}, "after": {"eV_against_the_top_on_the_structures_mesh": -0.23, "parting_P1–H2_Å": 2.6, "bonded": "P to 1 Mo and 1 Si; H to 1 Mo and 1 Si"}}, "at_the_top": {"bonds_to_the_slab_Å": {"P1–Si(s)": [2.22], "P1–Mo(s)": [2.8], "H2–Mo(s)": [1.86]}, "own_bonds_Å": {"P1–H2": 1.8, "P1–H3": 1.44}, "bader_charge_e": -0.69, "bader_charges_e": {"P1": -0.04, "H2": -0.23, "H3": -0.41}, "work_function_eV": {"clean": 4.58, "with_it": 4.54}, "d_band_centre_of_the_bonded_atoms_when_clean_eV": -0.28, "largest_move_of_a_slab_atom_Å": 0.37, "wavenumbers_cm-1": "505i 92 205 328 459 615 790 1387 2212", "structure_Å": "P1 0.00 0.00 1.61; H2 0.09 1.46 0.55; H3 -1.26 0.65 1.86; Mo(s) 0.47 0.64 -1.08; Si(s) -0.91 -1.26 0.02"}}, "run_times": ["a search for a fragment's poses with the learned potential PET-MAD (87 atoms): 143 s on 16 vCPUs (AMD EPYC).", "a search for a step's saddles with the learned potential PET-MAD (87 atoms): 701 s on 16 vCPUs (AMD EPYC).", "rev-vdW-DF2 search for a saddle and its ends in our DFT code, with the learned potential PET-MAD choosing the steps (87 atoms): 616 s on 16 vCPUs (AMD EPYC).", "rev-vdW-DF2 relaxation of a slab in our DFT code (84 atoms): 23 s on 16 vCPUs (AMD EPYC).", "rev-vdW-DF2 single point on a slab in our DFT code, with a search for lower electronic states, 3 runs (84 to 87 atoms): 16 to 381 s each on 16 vCPUs (AMD EPYC, Intel Xeon).", "r²SCAN+rVV10 single point on a slab in our DFT code, with a search for lower electronic states, 2 runs (84 to 87 atoms): 92 to 141 s each on 16 vCPUs (AMD EPYC).", "optB88-vdW single point on a slab in our DFT code, with a search for lower electronic states, 2 runs (84 to 87 atoms): 29 to 48 s each on 16 vCPUs (AMD EPYC).", "RPBE single point on a slab in our DFT code, with a search for lower electronic states, 2 runs (84 to 87 atoms): 41 s each on 16 vCPUs (AMD EPYC).", "searches for saddles and their ends with a learned potential, and not DFT (87 atoms): 18 s on one shared H100.", "rev-vdW-DF2 force constants of an adsorbate by finite differences in our DFT code (87 atoms): 290 s on 16 vCPUs (AMD EPYC)."]}